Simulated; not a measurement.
{"formula": "Sc12AgIn3", "space_group": "P4/mmm", "property": "plasma frequency and Fermi velocity", "method": {"name": "r²SCAN", "program": "The DFT code and BoltzTraP2 26.3.1", "known_error": "In our tests on 28 metals, its plasma frequencies missed the measured ones by 13% in the median and were mostly too high, most of all in the magnets Fe and FeSn, at 1.7 and 2.6 times the measured."}, "notes": ["BoltzTraP2 interpolated the bands from 396 irreducible k-points. The sums over the Fermi surface are at 300 K, without spin–orbit coupling. The plasma frequency is Drude's, unscreened. All electrons are taken to have one mean free path λ, which isn't calculated. Correlations that make electrons heavier are left out.", "These are the figures of the magnetic order that is given, and can change much with that order.", "The remaining notes are on the crystal's structure and ground state.", "r²SCAN can give a metal moments that are too large, or that the real one lacks, and can choose the wrong order."], "caution": "The crystal's structure or ground state is in some doubt; see the notes after the results.", "structure": {"cell": {"a": 4.515, "c": 17.916}, "sites": [["Sc", "1a", 0, 0, 0], ["Sc", "1b", 0, 0, 0.5], ["Sc", "2g", 0, 0, 0.2459], ["Sc", "4i", 0, 0.5, 0.1207], ["Sc", "4i", 0, 0.5, 0.3736], ["Ag", "1c", 0.5, 0.5, 0], ["In", "1d", 0.5, 0.5, 0.5], ["In", "2h", 0.5, 0.5, 0.2465]], "relaxed_in": "r²SCAN", "starting_structure": "a calculated one from the Alexandria database"}, "values": {"plasma_frequency_eV": 2.01, "rms_fermi_velocity_1e5_m_per_s": 2.11, "resistivity_times_mean_free_path_1e-16_ohm_m2": 29.0, "lowest_plasma_frequency_eV": 1.81, "highest_plasma_frequency_eV": 2.1, "resistivity_times_mean_free_path_along_best_axis_1e-16_ohm_m2": 26.2, "resistivity_times_mean_free_path_along_worst_axis_1e-16_ohm_m2": 36.7, "spin_polarisation_of_current_percent": 28}, "ground_state": {"method": "r²SCAN", "program": "dft", "energy_above_hull_meV_per_atom": 46, "magnetic_order": "ferromagnetic", "kind_of_order_is_decided_in_this_method": false}, "notes_on_the_results": {"notes": ["The plasma frequency is 2.10 eV in the ab plane and 1.81 along c, with a root mean square of 2.01.", "The resistivity times λ is 26.2 × 10⁻¹⁶ Ω m² in the ab plane and 36.7 along c, with a harmonic mean of 29.0.", "The mean plasma frequency is 1.61 eV for the majority spin and 1.21 eV for the minority spin, which add in squares. In these sums the two spins have 0.65 and 0.14 states per eV and atom, with root-mean-square velocities of 1.86 and 2.96 × 10⁵ m/s. With one relaxation time, the current's spin polarisation is 28%, in favour of the majority spin.", "The remaining notes are on the crystal's structure and ground state.", "The magnetic order is undecided, since the lowest states are too close to rank with confidence."]}, "run_times": {"this_property": ["r²SCAN single point with band energies, 7 runs (16 atoms, 576 k-points, spin-polarised): from 74 s (bands at 33 k-points) to 3.4 min (bands at 320 k-points) on 16 vCPUs (AMD EPYC), summing to 14 min.", "BoltzTraP2, band interpolation and Boltzmann transport, 4 runs (16 atoms): from 4 s (25 bands, 33 irreducible k-points) to 8 s (28 bands, 396 irreducible k-points) on 4 vCPUs (AMD EPYC), summing to 23 s.", "Together these used 3.6 vCPU-hours."]}}